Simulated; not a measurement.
{"formula": "Ti4CoPd3", "space_group": "P4/mmm", "property": "electric field gradients and quadrupole couplings", "method": {"name": "r²SCAN", "program": "our DFT code", "known_error": "In our tests on 74 crystals, none a known magnet or with a U, 83 quadrupole couplings lay typically 10% from the measured ones, but small ones can be far off, and in four salts with nearly degenerate d orbitals Fe's Mössbauer splittings were mostly 1.6 to 3 times too large."}, "notes": ["The gradients are for atoms at rest. Vzz is the tensor's principal value of largest size. A coupling is the size of eQVzz/h, for the isotope's tabulated quadrupole moment Q (Stone, IAEA, INDC(NDS)-0833, 2021). A site's number counts its element's sites in the structure's order.", "The remaining notes are on the crystal's structure and ground state.", "r²SCAN puts the magnetic metals Cr, Fe and Co too low in energy beside many of their compounds, so one that has been made can seem unstable, most of all where that element is among its competing phases.", "r²SCAN can give a metal moments that are too large, or that the real one lacks, and can choose the wrong order."], "caution": "Some of these results are doubtful; see the notes after them.", "values": {"sites": {"Ti1": {"Vzz_1e21_V_per_m2": 0.59, "asymmetry": 0.0, "isotope": "49Ti", "quadrupole_coupling_size_MHz": 3.5, "highest_NQR_line_MHz": 0.749}, "Ti2": {"Vzz_1e21_V_per_m2": 0.35, "asymmetry": 0.0, "isotope": "49Ti", "quadrupole_coupling_size_MHz": 2.11, "highest_NQR_line_MHz": 0.451}, "Co": {"Vzz_1e21_V_per_m2": 0.99, "asymmetry": 0.0, "Vzz_axis": "along c", "isotope": "59Co", "quadrupole_coupling_size_MHz": 10.1, "highest_NQR_line_MHz": 2.16}, "Pd1": {"Vzz_1e21_V_per_m2": -1.57, "asymmetry": 0.0, "isotope": "105Pd", "quadrupole_coupling_size_MHz": 25.0, "highest_NQR_line_MHz": 7.51}, "Pd2": {"Vzz_1e21_V_per_m2": 0.43, "asymmetry": 0.0, "isotope": "105Pd", "quadrupole_coupling_size_MHz": 6.9, "highest_NQR_line_MHz": 2.07}}}, "structure": {"cell": {"a": 2.874, "c": 14.455}, "sites": [["Ti", "2g", 0, 0, 0.1074], ["Ti", "2g", 0, 0, 0.3693], ["Co", "1c", 0.5, 0.5, 0], ["Pd", "1d", 0.5, 0.5, 0.5], ["Pd", "2h", 0.5, 0.5, 0.236]], "relaxed_in": "r²SCAN", "starting_structure": "a calculated one from the Alexandria database"}, "ground_state": {"method": "r²SCAN", "program": "our DFT code", "energy_above_hull_meV_per_atom": 31, "magnetic_order": "ferrimagnetic", "kind_of_order_is_decided_in_this_method": false}, "notes_on_the_results": {"notes": ["By Löwdin's projections, Co's d orbitals hold 7.80 electrons, and dxy + dx²−y² − (dxz + dyz)/2 − dz² is −0.04, with z along the axis of Vzz. These counts move charge from anions to cations, so they compare only between sites with like neighbours, and to about 0.03 electron. A positive imbalance makes Vzz more positive, but uneven p orbitals, which aren't counted, often outweigh it.", "The gradient at Pd1 and Pd2 is what is left of large parts that cancel. In our repeats of gradients over 0.3 × 10²¹ V/m² that passed our other checks, our DFT code's and VASP's sizes differed by over a quarter at 3 of 36 sites of Pd and 12 of 55 of Pt.", "At Ti1, Ti2, Pd1 and Pd2, a coarser mesh of k-points may change the gradient by up to a quarter, or by 0.04 × 10²¹ V/m² where it is small.", "The gradients are those of the magnetic state, whose order, uneven filling of the orbitals or slight distortion can give a site a gradient or an asymmetry that the structure's symmetry forbids. Where it makes a site's atoms differ, the largest is given. Vzz runs from +0.02 to +0.59 at Ti1, from +0.27 to +0.35 at Ti2 and from −0.19 to +0.43 at Pd2. An NQR line leaves out the hyperfine field of that order, which would split it.", "The remaining notes are on the crystal's structure and ground state.", "The magnetic order is undecided, since the lowest states are too close to rank with confidence.", "In its magnetic order, a distortion shifts atoms by up to 0.01 Å, which is averaged out in the structure that is given."]}, "run_times": {"this_property": ["Our DFT code, r²SCAN single point with electric field gradients, 2 runs (8 atoms, spin-polarised): 81 s (1,452 k-points) and 3.6 min (3,136 k-points) on 16 vCPUs (AMD EPYC).", "Our DFT code, r²SCAN single point (8 atoms, 784 k-points, spin-polarised): 4.7 min on 4 vCPUs (AMD EPYC).", "Together these used 98 vCPU-minutes."]}}